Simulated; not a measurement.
{"title": "HBr splitting its H–Br bond, from starts over TiBr and O, on bare anatase TiO₂(101) (after 1 HBr)", "sort": "a cation's further halogenation", "process": "chemical etching, by neutral molecules or atoms in a vacuum, with no ions, light or solvent", "equation": "*TiBr + HBr(g) → *TiBr–Br + H (on 1 O)", "notation": "A star marks an atom that is bound to the rest of the solid, a dot a dangling bond, and (g) one molecule or atom in the gas. A cation is written with every halogen that touches it, shared ones included, and without its other anions, so that isn't its valence.", "surface": "bare anatase TiO₂(101). The surface had already been through *Ti + *O + HBr(g) → *Ti–Br + *O–H. Each earlier step gave the lowest such product that a search found, whatever its barrier.", "molecules": ["HBr, hydrogen bromide"], "series": [{"series": "A molecule parts over two of the surface's atoms (the etchant: HBr; the proton's relay: none; the earlier steps: 1 × HBr on one cation; the atoms to which its halves are drawn: a cation and O)", "what_changes": "the surface and its site", "here": "bare anatase TiO₂(101); Ti and O"}, {"series": "A molecule parts over two of the surface's atoms (the etchant: HBr; the proton's relay: none; the surface: bare anatase TiO₂(101); the atoms to which its halves are drawn: Ti and O; the earlier steps' gas: HBr)", "what_changes": "the number of earlier steps on that atom", "here": "1"}, {"series": "A molecule parts over two of the surface's atoms (the etchant: HX; the proton's relay: none; the surface: bare anatase TiO₂(101); the earlier steps: 1 × HX on one Ti; the atoms to which its halves are drawn: Ti and O)", "what_changes": "the halogen X", "here": "Br"}], "method": {"slab": "The slab was cut from the bulk crystal, with 4 corrugated layers, of which the lowest is held. Its back is bare and relaxed. For this record DFT relaxed all but the 36 held atoms of the slab's 146 (Ti₄₈HO₉₆Br), in a periodic cell of 11.33 by 10.25 Å at 90° (1.16 nm²) that is 27.5 Å high. The cell's sides and the held atoms' places were set beforehand, with our DFT code, another plane-wave PAW code.", "dft": "Plane-wave PAW DFT in VASP 6.6.1, with a cutoff of 500 eV, the Γ point alone, Gaussian smearing of 0.01 eV and a dipole correction. Each gas is one molecule in a box, at the same cutoff. The PAW datasets are VASP's Br_GW, H_GW, O_GW_new and Ti_sv_GW, whose projectors are applied in real space on slabs. Structures were converged on r²SCAN+rVV10's own forces, to 0.03 eV/Å unless a doubt says otherwise, by our optimiser, in which a learned potential only chooses the next point. Each energy is then a single point from a fresh start, with its total moment held at a whole number. Where a closed shell on a slab had orbitals that polarise easily, or a narrow gap, a start with opposed moments was tried too, and a triplet if that won, if the gap was narrow or, in r²SCAN+rVV10, if one atom had filled and empty levels close together. A molecule with a small gap was tried at other total moments. Other methods began from r²SCAN+rVV10's moments, and on a slab kept an open shell's total. The lowest state is given, and that search can miss a lower one. The values in HSE06-D3(BJ), rev-vdW-DF2 and RPBE are such single points on r²SCAN+rVV10's structures, and not those methods' own minima or saddles. RPBE has no dispersion term, so can put a state that dispersion binds, as it does a large adsorbed molecule, far too high. Short launches in RPBE start each run, seed its spins, and print the charges of r²SCAN+rVV10's orbitals, which they then hold still. Their energies and forces, of which VASP can warn, aren't used. HSE06's exact exchange is on VASP's coarser grid (PRECFOCK = Fast), which by an estimate puts about 1% of such cases off by 0.02 to 0.05 eV, or over 10% of a small value.", "search": "Paths were searched with the potential PET-MAD (PET-MAD-S 1.6, learned from r²SCAN without spin), with D3(BJ) added. From 6 choices of reacting atoms it relaxed 103 poses with the bonds half made, tried to climb from 16 of them to saddles, and drove the bonds from 10 other starts, and found 19 paths, repeats included. The choices were of these sorts: over two bonded atoms; over two atoms that aren't bonded. 3 of the lowest paths were then tried in DFT. The record gives one that runs downhill from the gas if there is one, and otherwise the lowest, preferring those without side reactions. A lower path, or another reaction altogether, may exist. Any barrier between the gas and the path's start wasn't searched for in DFT. Beside those counts, a second search from 36 new starts, with another learned potential, offered DFT one further path.", "zero_point_terms": "They are harmonic, from the vibrations of 12 atoms at and around the reacting bonds, with all the others held. DFT's are from central differences of 0.03 Å, which soften the turning of an X–H, so that a free H₂'s or HF's reads up to about 200i cm⁻¹. "}, "known_errors": ["This sort of step hasn't been checked against measurements. Where 17 saddles from the same search were set against experiments, mostly for small molecules on silicon and metals, r²SCAN+rVV10's energy from the gas was off by 0.38 eV on average (70% of their mean size), and too low in 16. These checks, and any counts of repeated searches, are from calculations in our DFT code, another code. The quickest 26 of 28 steps that were searched afresh in both codes had the same sort of outcome, though in one a search found only a part of the path. Their r²SCAN+rVV10 barriers and other energies differed by a mean 0.018 eV (under 2%), and by at most 0.05 eV but for two reaction energies (0.13 and 0.28 eV), whose searches probably found different products. The other 2 weren't compared.", "In a random 44 steps with a whole barrier, a harder search from another seed moved that by a mean 0.04 eV (3%), and lowered no highest saddle by over 0.05 eV, but in two it found only a barrier 0.3 or 0.5 eV (5 or 48%) higher. Of eight with a partial or stray path, it lowered one by 1.05 eV (75% of those barriers' mean). Of 11 with no barrier, it gave a saddle in one. ", "Energies are electronic ones, extrapolated to no smearing, with no zero-point, thermal or entropy terms and no spin–orbit coupling. They hold for this slab and coverage, and the slab's size wasn't varied for this case.", "A surface that earlier steps prepared may not be in its lowest form. "], "doubts": ["Some of these results are doubtful; see the notes after them."], "reacting_bonds": {"mechanism_searched": "The molecule's Br goes to Ti. Its H is drawn towards O, but may end elsewhere.", "site_and_mechanism": "over two atoms that aren't bonded", "bonds_to_form": ["Ti133–Br147"], "bonds_to_break": ["Br147–H148"], "pairs_that_the_search_drew_together": ["O144–H148"]}, "outcome": "No barrier was found along this path. DFT followed it downhill to the reacted state. It starts 0.30 eV below the reactants apart, with the gas's nearest atom 3.0 Å from one of the surface's. The gas can also stay whole, as the adsorbed complex, and the barrier from that is unknown. The reacting atom loses a halogen on the way, so the path doesn't end in the named product.", "values": [{"quantity": "barrier from the path's start to its end, for a later part of the step", "definition": "No saddle was found, in r²SCAN+rVV10. The other methods didn't test that.", "eV": {"r²SCAN+rVV10": 0.0}}, {"quantity": "adsorption energy", "definition": "The energy of the adsorbed complex less that of the reactants apart. It's negative where the gas binds, before it reacts. Only places near the reacting sites were searched.", "eV": {"r²SCAN+rVV10": -0.73, "HSE06-D3(BJ)": -0.78, "rev-vdW-DF2": -0.65, "RPBE": -0.08}, "agreement": "The slab's 3 methods with dispersion agree on the sign, and span 0.13 eV, or 18% of r²SCAN+rVV10's value. RPBE, without dispersion, has the same sign as r²SCAN+rVV10.", "zero_point_term_to_add_eV": {"r²SCAN+rVV10": 0.03}}, {"quantity": "reaction energy, with further reactions", "definition": "The energy of the path's end less that of the reactants apart. It's negative where the step releases energy. The product is the minimum in which this path ends, and may not be the lowest. It isn't that of the equation as written, since other bonds have changed too (in the path's end, Ti133–Br145 parted).", "eV": {"r²SCAN+rVV10": -1.18, "HSE06-D3(BJ)": -1.22, "rev-vdW-DF2": -1.04, "RPBE": -0.44}, "agreement": "The slab's 3 methods with dispersion agree on the sign, and span 0.18 eV, or 15% of r²SCAN+rVV10's value. RPBE, without dispersion, has the same sign as r²SCAN+rVV10.", "zero_point_term_to_add_eV": {"r²SCAN+rVV10": 0.14}}], "states": {"about": "All of these are r²SCAN+rVV10's, unless a key names another method. An atom's number is its place in the cell, and a bonded neighbour is any atom within about 1.3 times the sum of the covalent radii, which at a saddle can be a mere contact. Energies count from the surface before the step, with any arriving gas far away. Stiff vibrations are the harmonic ones above 1300 cm⁻¹, of the atoms around the reacting bonds alone. A slab's gap and edges are those of the whole thin slab at its k-points, surface states and underside included, so they aren't the material's own. Where a molecule has no bound empty level, its LUMO is a state of its box. The dipole is the whole cell's, and is positive where its positive end is on top. Bader's charges are from VASP's smooth valence density, in basins that critic2 found, and in tests lay up to 0.23 e from those of our DFT code (about 6% of Si's, and 10% of H's). ", "in_order": [{"state": "the surface before the step", "is": "a minimum", "bonded_neighbours_Å": {"Ti133": "O139 1.81, O127 1.95, O128 2.01, O109 2.03, O123 2.11, Br145 2.48", "O144": "Ti138 1.82, Ti120 1.84"}, "bader_charges_e": {"Ti133": 2.27, "O144": -1.02}, "gap_eV": {"r²SCAN+rVV10": 2.01, "HSE06-D3(BJ)": 2.89}, "band_edges_from_the_vacuum_eV": {"r²SCAN+rVV10": {"highest_filled": -7.3, "lowest_empty": -5.29}, "HSE06-D3(BJ)": {"highest_filled": -7.79, "lowest_empty": -4.91}}, "dipole_e_Å": -0.21}, {"state": "the arriving gas", "is": "a molecule of HBr", "lengths_Å": {"Br147–H148": 1.42}, "stiff_vibrations_per_cm": [2650], "bonded_neighbours_Å": {"Br147": "H148 1.42", "H148": "Br147 1.42"}, "bader_charges_e": {"Br147": -0.13, "H148": 0.13}, "homo_lumo_gap_eV": {"r²SCAN+rVV10": 6.77, "HSE06-D3(BJ)": 7.31}}, {"state": "the adsorbed complex", "is": "a minimum off the path, the lowest that was found with the gas whole, which may lie at another site", "energy_eV": -0.73, "lengths_Å": {"Br147–H148": 1.52, "Br147–Ti136": 2.83, "H148–Br145": 2.04}, "stiff_vibrations_per_cm": [1662], "bonded_neighbours_Å": {"Ti136": "O142 1.83, O112 1.84, O127 1.94, O130 1.97, O126 2.06, Br147 2.83", "Br145": "Ti133 2.62", "Br147": "H148 1.52, Ti136 2.83", "H148": "Br147 1.52"}, "bader_charges_e": {"Ti136": 2.29, "Br145": -0.57, "Br147": -0.3, "H148": 0.27, "sum over the atoms from the gas": -0.03}, "gap_eV": {"r²SCAN+rVV10": 2.2, "HSE06-D3(BJ)": 3.08}, "dipole_e_Å": -0.21, "other_bonds_since_the_reactants": "Ti136–Br147 formed"}, {"state": "the path's start", "is": "no minimum, but the point from which DFT's free relaxation began, as the potential's search placed it", "energy_eV": -0.3, "lengths_Å": {"Ti133–Br147": 4.0, "Br147–H148": 1.42, "O144–H148": 2.97}, "other_bonds_since_the_reactants": "Ti134–Br145 formed, and Ti133–Br145 parted"}, {"state": "the path's end", "is": "a minimum", "energy_eV": -1.18, "lengths_Å": {"Ti133–Br147": 2.48, "Br147–H148": 2.45, "O144–H148": 0.98}, "stiff_vibrations_per_cm": [3459], "bonded_neighbours_Å": {"Ti133": "O139 1.82, O128 1.94, O127 1.98, O109 2.03, O123 2.12, Br147 2.48", "O144": "H148 0.98, Ti138 1.95, Ti120 2.05", "Br147": "Ti133 2.48", "H148": "O144 0.98"}, "bader_charges_e": {"Ti133": 2.27, "O144": -1.26, "Br147": -0.56, "H148": 0.66, "sum over the atoms from the gas": 0.09}, "gap_eV": {"r²SCAN+rVV10": 1.81, "HSE06-D3(BJ)": 2.64}, "dipole_e_Å": -0.3, "other_bonds_since_the_reactants": "Ti134–Br145 formed, and Ti133–Br145 parted"}]}, "structures": {"about": "Positions in Å of the reacting groups and the atoms that hold them, with the vacuum along +z. The minima and saddles are r²SCAN+rVV10's. The slab is periodic in its plane, so two bonded atoms may be printed a cell apart.", "the path's start": "O109 1.82 2.01 16.47; Ti120 0.00 -1.29 17.39; O123 1.88 -0.90 17.38; O127 -0.01 0.53 18.20; O128 3.74 0.58 18.06; Ti133 1.85 1.06 17.98; Ti138 -0.01 -4.06 17.95; O139 1.90 2.67 18.83; O144 -0.01 -2.46 18.82; Br147 1.91 -0.63 21.60; H148 0.70 -1.36 21.49", "the path's end": "O109 1.86 2.06 16.54; Ti120 0.04 -1.14 17.20; O123 1.89 -0.85 17.32; O127 -0.02 0.60 18.04; O128 3.77 0.62 18.03; Ti133 1.89 1.03 18.29; Ti138 0.02 -4.09 17.89; O139 1.91 2.75 18.89; O144 0.08 -2.38 18.84; Br147 1.78 -0.06 20.51; H148 0.62 -1.99 19.56"}, "notes_on_the_results": {"doubts": ["By the path's end, Ti133–Br145 parted too. The search didn't ask for that, and the energies include it.", "By the path's start Br145 has already moved by over 1 Å, with Ti134–Br145 formed, and Ti133–Br145 parted. No saddle was located for that, and one may lie higher."]}, "run_times": ["search for the lowest product with the learned potential PET-MAD and D3(BJ), 2 runs (146 to 148 atoms): 420 to 756 s each on 16 vCPUs (AMD EPYC).", "r²SCAN+rVV10 relaxation in VASP, with the learned potential PET-MAD choosing the steps (144 atoms): 2,003 s on 16 vCPUs (AMD EPYC).", "r²SCAN+rVV10 single point in VASP, after a rough start in RPBE, 10 runs (144 to 148 atoms): 528 to 905 s each on 32 vCPUs (AMD EPYC, Intel Xeon).", "r²SCAN+rVV10 relaxation of a molecule in VASP, with the learned potential PET-MAD choosing the steps (2 atoms): 61 s on 8 vCPUs (AMD EPYC).", "r²SCAN+rVV10 single point of a molecule in VASP, after a rough start in RPBE (2 atoms): 95 s on 8 vCPUs (AMD EPYC).", "r²SCAN+rVV10 relaxation in VASP, with the learned potential PET-MAD choosing the steps, 7 runs (146 to 148 atoms): 592 to 6,789 s each on 32 vCPUs (AMD EPYC).", "relaxations with the learned potential PET-MAD and D3(BJ) (146 atoms): 675 s on 8 vCPUs (AMD EPYC).", "search for the step's paths with the learned potential PET-MAD and D3(BJ) (148 atoms): 3,734 s on 16 vCPUs (Intel Xeon).", "starts for a second search with the learned potential PET-MAD and D3(BJ) (148 atoms): 919 s on 8 vCPUs (AMD EPYC).", "searches for saddles and their ends with a learned potential, and not DFT (148 atoms): 114 s on one shared H100.", "single points on a second search's paths with the learned potential PET-MAD and D3(BJ) (148 atoms): 85 s on 4 vCPUs (AMD EPYC).", "r²SCAN+rVV10 search for saddles and their ends in VASP, with the learned potential PET-MAD choosing the steps (148 atoms): 8,313 s on 32 vCPUs (AMD EPYC).", "rev-vdW-DF2 single point of a molecule in VASP, after a rough start in RPBE (2 atoms): 32 s on 8 vCPUs (AMD EPYC).", "RPBE single point of a molecule in VASP, after a rough start in RPBE (2 atoms): 15 s on 8 vCPUs (AMD EPYC).", "HSE06-D3(BJ) single point of a molecule in VASP, after a rough start in RPBE (2 atoms): 23 s on 8 vCPUs (AMD EPYC).", "rev-vdW-DF2 single point in VASP, after a rough start in RPBE, 3 runs (146 to 148 atoms): 490 to 1,275 s each on 16 vCPUs (AMD EPYC).", "RPBE single point in VASP, after a rough start in RPBE, 3 runs (146 to 148 atoms): 842 to 1,198 s each on 16 vCPUs (AMD EPYC, Intel Xeon).", "HSE06-D3(BJ) single point in VASP, after a rough start in RPBE, 3 runs (146 to 148 atoms): 2,854 to 3,288 s each on 32 vCPUs (AMD EPYC).", "r²SCAN+rVV10 force constants by finite differences in VASP, 3 runs (146 to 148 atoms): 9,994 to 13,141 s each on 32 vCPUs (AMD EPYC, Intel Xeon).", "r²SCAN+rVV10 force constants by finite differences in VASP (2 atoms): 238 s on 8 vCPUs (AMD EPYC)."]}